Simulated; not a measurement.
{"film": "amorphous In–Zn oxide (In:Zn = 5:1)", "defect": "two added H, from a split H₂", "method": "Plane-wave PAW DFT in VASP 6.6.1, with the potentials In_d, Ga_d_GW, Zn, O and H, at 450 eV, in a periodic amorphous cell of about 72 metal atoms, made self-consistent at the one k-point (¼, ¼, ¼). Each run begins with a rough one in PBEsol, which in a charged cell gives a BRMIX warning, as it starts from neutral atoms. Every run is a single point at a structure that r²SCAN relaxed in our DFT code, in a cell that a learned potential had quenched. A defect's structure is a minimum from a search about one site. It needn't be the lowest there, nor its charge the stable one. The cell has one defect for about 100 O, and a uniform background cancels any charge. Its O are matched to the perfect film's by the least movement, which also names any vacant site, and a distance from the defect is from the nearest of that site and its H. r²SCAN and LAK are meta-GGAs, and HSE06 is a screened hybrid. A quadrupole coupling, as NMR sees it, is C_Q = eQV_zz/h, where V_zz is the largest principal value in size of the electric field gradient at the nucleus, with the atoms at rest and no spin. η is that tensor's asymmetry, from 0 to 1, and near 1 the sign of C_Q means little. Q is 2.85783 for ²H, −25.58 for ¹⁷O, 772 for ¹¹⁵In, 107 for ⁷¹Ga and 122 for ⁶⁷Zn, in mb (Pyykkö, Mol. Phys. 116, 1328, 2018), the last good to 8%. The cores are frozen, so their polarisation is left out. The atoms described are any H, any hydroxyl's O, the nearest metal to any H on metal and, where electrons are trapped, the nearby metal or pair of metals whose spheres gain most s electrons in r²SCAN. Beside an H, those must also match the metals that hold the electrons in our DFT code. If that leaves no O or no metal, the most changed one is added, which is that within 4 Å whose 1s level the defect moves most, up or down. In, Ga and Zn count as bonded to O within 2.65, 2.35 and 2.5 Å, and to H within 2.45, 2.2 and 2.25, and H to O within 1.3.", "film's_making": "The film is modelled by 7 cubic, periodic and stoichiometric cells of 174 atoms, with no surface and no hydrogen of their own. A learned potential cooled each from a melt, at 30 K/ps from 1,900 to 700 K, at no pressure. Most compositions were cooled more slowly, but those like this one then tend to crystallise. 1 more of this film's cells was dropped for beginning to crystallise. r²SCAN relaxed the cells to zero pressure, though a cube keeps a shear stress of about 1 GPa, and aged them: it put a vacancy (neutral, and +2) or a proton at each O, or a hydride beside each metal atom, relaxed, undid that and relaxed again, and kept any form that was over 0.04 eV lower with no O–O or metal–metal bond. A wider search can still find lower ones. A sputtered or ALD film isn't made so, and its structure may differ.", "known_errors": "Against PySCF's r²SCAN with all electrons in 11 small molecules, the gradients at In, Ga and Zn were on average 10 to 12% too small with the usual potentials, and 2 to 4% with semicore ones, which free the next s and p shells. With either they were about 4% too small at O, and 3% too large at H. In four cells of amorphous InGaZnO₄, semicore potentials raised In's by 10%, Ga's by 9% and Zn's by 4%. No value here is corrected for that. In five defects' cells with the usual potentials, a cutoff of 600 eV or four k-points moved an element's in r²SCAN by under 1% on average. No larger cell was tried, and no second code has repeated a film.", "lab_check": "Against seven measured couplings of Zn, Ga and O in crystalline oxides and hydroxides, r²SCAN's median miss was 20%, which misses our bar of 15%, LAK's 20% and HSE06's 18%. r²SCAN's were 20 to 26% too small at three Ga, 43% at the one Zn, and up to 17% too large at three O. With semicore potentials, which we tried afterwards, its median miss was 18%. We found none at In or H, or in a film.", "series": "Quadrupole couplings: split H₂ molecules in amorphous In–Zn oxide (In:Zn = 5:1)", "cell": {"name": "cell 3, site 105", "atoms_with_no_defect": "In60 Zn12 O102", "side_Å": 13.24, "film's_density_g/cm³": 6.63}, "charge": "0", "hydrogen_is": "one H on metal and a hydroxyl", "atoms_within_4_Å_of_the_defect_or_described_below,_by_their_numbers_in_this_cell,_xyz_in_Å": "H 174: 0.00 0.00 0.00; H 175: 0.33 1.42 0.02; O 105: -0.02 -0.92 -0.36; In 44: -0.98 2.15 -0.96; Zn 63: 0.77 -0.46 -2.17; O 159: -2.60 0.01 0.25; In 34: 1.45 -2.04 0.82; O 141: -1.89 2.72 0.82; O 112: 2.76 2.59 -0.38; O 134: 2.71 -0.76 -0.18; In 2: -2.03 -1.95 0.28; O 132: -0.22 1.15 -2.82; O 111: -1.23 -0.74 2.62; O 86: -0.39 4.20 -1.15; In 36: -2.11 1.11 2.11; O 94: -0.24 1.84 3.17; In 52: 1.62 2.83 2.63; O 87: 2.71 1.06 2.27; O 116: -0.26 -3.33 0.63; In 0: 3.75 0.94 0.48; O 144: 0.48 -2.27 -2.85; O 95: 1.76 -1.57 2.83; In 6: 0.42 -0.17 3.70; O 148: -2.88 1.83 -1.99; O 106: 0.48 4.55 2.28; O 158: -1.98 -3.03 -1.62; O 92: 2.54 0.20 -3.04", "nuclei": [{"nucleus": "²H of atom 174", "is": "a hydroxyl's H", "neighbours_(and_how_many_O_each_metal_has)": "nearest O at 0.988 and 2.61 Å; its O has Zn at 2.02 Å (4 O), In at 2.19 Å (5 O), In at 2.35 Å (6 O); H at 1.46 Å", "C_Q_MHz": {"r²SCAN": 0.229, "LAK": 0.225, "HSE06": 0.231}, "η": {"r²SCAN": 0.03, "LAK": 0.04, "HSE06": 0.03}}, {"nucleus": "²H of atom 175", "is": "an H on metal", "neighbours_(and_how_many_O_each_metal_has)": "In at 1.80 Å (4 O); nearest O at 2.40 and 2.69 Å; H at 1.46 Å", "C_Q_MHz": {"r²SCAN": 0.043, "LAK": 0.045, "HSE06": 0.043}, "η": {"r²SCAN": 0.42, "LAK": 0.39, "HSE06": 0.44}}, {"nucleus": "¹⁷O of atom 105", "is": "a hydroxyl's O", "neighbours_(and_how_many_O_each_metal_has)": "Zn at 2.02 Å (4 O), In at 2.19 Å (5 O), In at 2.35 Å (6 O); H at 0.988 Å", "from_the_defect_Å": 0.99, "in_the_perfect_film": "Zn at 1.92 Å (4 O), In at 2.12 Å (5 O), In at 2.20 Å (6 O)", "moved_from_there_Å": 0.28, "in_the_perfect_film_in_r²SCAN": {"C_Q_MHz": 2.89, "η": 0.6}, "C_Q_MHz": {"r²SCAN": -4.33, "LAK": -4.6, "HSE06": -4.31}, "η": {"r²SCAN": 0.51, "LAK": 0.46, "HSE06": 0.49}}, {"nucleus": "¹¹⁵In of atom 44", "is": "the nearest metal to an H on metal", "neighbours": "O at 2.08, 2.13, 2.18 and 2.24 Å; H at 1.80 Å; nearest metal Zn at 3.10 Å", "from_the_defect_Å": 1.8, "in_the_perfect_film": "O at 2.01, 2.10, 2.14 and 2.15 Å; nearest metal Zn at 3.02 Å", "moved_from_there_Å": 0.18, "in_the_perfect_film_in_r²SCAN": {"C_Q_MHz": -378, "η": 0.87}, "C_Q_MHz": {"r²SCAN": 236, "LAK": 233, "HSE06": 250}, "η": {"r²SCAN": 0.59, "LAK": 0.6, "HSE06": 0.6}}], "other_atoms_within_4_Å": {"columns": "the atom (and its neighbours), its distance from the defect in Å, C_Q in MHz in the perfect film in r²SCAN, the same here in r²SCAN, LAK and HSE06, and η here in r²SCAN", "rows": ["Zn 63 (4 O) 2.34 23.1 19.2 19.7 19.4 0.55", "O 159 (In3) 2.61 3.95 4.54 4.19 4.82 0.49", "In 34 (5 O) 2.63 243 214 210 225 0.24", "O 141 (In3) 2.69 -3.64 2.91 2.62 3.13 0.56", "O 112 (In3) 2.73 2.58 3.18 3.00 3.29 0.58", "O 134 (In3) 2.82 5.07 4.75 4.38 5.03 0.43", "In 2 (6 O) 2.83 238 235 234 247 0.93", "O 132 (InZn3) 2.91 -2.92 -1.56 1.46 -1.69 0.99", "O 111 (In3, was In4) 2.99 1.63 1.91 1.78 2.03 0.71", "O 86 (In3) 3.10 5.23 5.22 4.83 5.50 0.06", "In 36 (6 O) 3.18 -227 -254 -252 -268 0.26", "O 94 (In4) 3.23 3.34 3.35 3.04 3.62 0.64", "In 52 (5 O) 3.23 211 211 208 224 0.49", "O 87 (In3) 3.29 -5.26 -5.25 -5.06 5.48 0.98", "O 116 (In4) 3.40 2.23 2.57 2.49 2.60 0.46", "In 0 (5 O) 3.49 191 185 184 196 0.53", "O 144 (In2Zn) 3.68 2.77 2.65 2.38 2.87 0.34", "O 95 (In4) 3.69 2.44 2.68 2.44 2.90 0.04", "In 6 (5 O) 3.73 235 245 242 258 0.84", "O 148 (In2Zn2) 3.82 1.31 1.56 1.55 -1.56 0.82", "O 106 (In4) 3.86 -1.51 -1.51 -1.31 -1.66 0.74", "O 158 (In4) 3.96 1.83 1.84 1.66 2.02 0.21", "O 92 (In3Zn2) 3.97 2.05 1.82 1.70 1.90 0.53"]}, "run_times": ["r²SCAN ground state, with core levels and field gradients, in VASP, 2 runs (174 to 176 atoms): 604 to 684 s each on 16 vCPUs (AMD EPYC).", "LAK ground state, with core levels and field gradients, in VASP (176 atoms): 851 s on 16 vCPUs (Intel Xeon).", "HSE06 ground state, with core levels and field gradients, in VASP (176 atoms): 3,871 s on 16 vCPUs (AMD EPYC)."]}